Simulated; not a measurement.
{"formula": "AuZn2", "space_group": "Cmcm", "property": "relaxed structure and formation energy", "method": {"name": "r²SCAN", "program": "our DFT code", "known_error": "On alloys and other crystals with few anions or none in our tests, it missed measured formation enthalpies by 0.05 eV per atom and volumes by 1.5% on average. Its competing phases and elements may have used any of our builds. Put on one zero, their energies agreed within 0.13 meV per atom in nine of ten, but about one magnetic run in fifty ended in another state."}, "notes": ["A learned potential took the relaxation's first steps, and DFT finished it. No distortion of lower symmetry was looked for, except any that an order of spins or orbitals brings, so the crystal may be unstable against one.", "The values with spin–orbit coupling rest on a further run, with no atom moved. All the others leave it out. In our tests on six compounds, our DFT code and VASP differed by 0.01 eV per atom on average in the coupling's effect on the formation energy.", "The hull is built from a list of measured and predicted phases of these elements, in the same method. Most of those were relaxed by a learned potential and then loosely by DFT, which in a few left the potential's cell as it was.", "In our tests the cohesive energies of 22 transition metals missed by 0.4 eV per atom on average, and a compound carries its elements' errors in proportion.", "The states at the Fermi level are averaged over about 0.1 eV.", "The formation energy is relative to fcc Au and hcp Zn."], "structure": {"cell": {"a": 8.238, "b": 4.925, "c": 4.481}, "sites": [["Au", "4c", 0, 0.2003, 0.25], ["Zn", "8g", 0.1701, 0.6791, 0.25]], "relaxed_in": "r²SCAN", "before_relaxation": {"source": "a calculated one from the Open Quantum Materials Database", "space_group": "Cmcm", "cell": {"a": 8.357, "b": 4.969, "c": 4.522}, "sites": [["Au", "4c", 0, 0.1978, 0.25], ["Zn", "8g", 0.1702, 0.6775, 0.25]]}}, "values": {"formation_energy_eV_per_atom": -0.193, "energy_above_hull_meV_per_atom": 4, "cohesive_energy_eV_per_atom": 2.32, "band_gap_eV": 0.0, "states_at_fermi_level_per_eV_per_atom": 0.24, "unenhanced_sommerfeld_coefficient_mJ_per_K2_per_mol_of_atoms": 0.56, "density_g_per_cm3": 11.97, "volume_Å3_per_atom": 15.15, "magnetic_order": "none", "formation_energy_with_spin_orbit_eV_per_atom": -0.205, "band_gap_with_spin_orbit_eV": 0.0, "states_at_fermi_level_with_spin_orbit_per_eV_per_atom": 0.24, "dimensions_of_bonding": 3, "is_polar": false, "nearest_neighbours_Å": {"Zn–Zn": 2.69, "Au–Zn": 2.71}, "neighbours": {"Au": "10 Zn at 2.71 to 2.93 Å and 2 Au at 2.99 Å [anticuboctahedron]", "Zn": "7 Zn at 2.69 to 2.85 Å and 5 Au at 2.71 to 2.93 Å [anticuboctahedron]"}, "lowest_mixture_of_other_formulas": [{"formula": "Au2Zn3", "space_group": "Cmcm", "share_of_atoms": 0.556, "formation_energy_eV_per_atom": -0.211, "structure_is_from": "Alexandria"}, {"formula": "AuZn3", "space_group": "Pm-3n", "share_of_atoms": 0.444, "formation_energy_eV_per_atom": -0.18, "structure_is_from": "the Materials Project"}], "energy_above_that_mixture_meV_per_atom": 4}, "notes_on_the_results": {"notes": ["Another structure of this formula, one built by analogy with a form of Mg₂Au, in space group Pnma, lies 3 meV per atom below the crystal, which counts as a tie, and its volume is about 2% larger.", "No lower state came from starting with parallel spins."]}, "run_times": {"relaxation_and_ground_state": ["The learned potential PET-MAD, first guess at the structure, which DFT may not use (6 atoms): 15 s on 4 vCPUs (AMD EPYC).", "Our DFT code, r²SCAN single point, 5 runs (6 atoms): from 7 s (90 k-points, spin-polarised) to 14 s (1,024 k-points) on 4 vCPUs (AMD EPYC), summing to 50 s.", "Our DFT code, r²SCAN relaxation (6 atoms, 448 k-points, 7 steps): 19 s on 4 vCPUs (AMD EPYC).", "Our DFT code, r²SCAN relaxation (6 atoms, 1,024 k-points, 6 steps): 14 s on 16 vCPUs (AMD EPYC).", "Our DFT code, r²SCAN single point with band energies (6 atoms, 504 k-points, bands at 370 k-points): 7 s on 16 vCPUs (AMD EPYC).", "Our DFT code, r²SCAN single point with density of states (6 atoms, 216 k-points, 1,728-point k-mesh for the density of states): 12 s on 4 vCPUs (AMD EPYC).", "Our DFT code, r²SCAN+SOC single point with density of states (6 atoms, 216 k-points, 1,728-point k-mesh for the density of states): 15 s on 16 vCPUs (AMD EPYC).", "Together these used 16 vCPU-minutes."]}}